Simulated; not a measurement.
{"formula": "WCrP2", "space_group": "Pmc2_1", "property": "magnetic ground state among collinear orders", "method": {"name": "r²SCAN", "program": "dft", "known_error": "On metals of V to Ni other than oxides and halides in our tests, it told rightly whether a magnet has a net moment or is an antiferromagnet in 82 of 96, made strong magnets' net moments 14% too large on average, and gave moments to 13 of 22 that have no magnetic order. Its competing phases and elements may have used any of our builds. Put on one zero, their energies agreed within 0.13 meV per atom in nine of ten, but about one magnetic run in fifty ended in another state."}, "notes": ["The moments are spins alone, and a site's is that within a sphere whose radius is about 0.4 of its atom's shortest bond.", "A label such as P2 counts that element's sites, in the structure's order.", "The values with spin–orbit coupling rest on a further run, with no atom moved and the spins started along c. All the others leave it out.", "r²SCAN puts the magnetic metals Cr, Fe and Co too low in energy beside many of their compounds, so one that has been made can seem unstable, most of all where that element is among its competing phases.", "Plain r²SCAN's moments in the antiferromagnetic metals that we tested were about right where the measured ones are large, but 1 to 2 μB too high where those are about 2 μB or less. Plain r²SCAN also gives moments, small or large, to many metals that have no magnetic order."], "caution": "Some of these results are doubtful; see the notes after them.", "structure": {"cell": {"a": 3.215, "b": 6.143, "c": 5.561}, "sites": [["W", "2a", 0, 0.0537, 0], ["Cr", "2b", 0.5, 0.44, 0.0129], ["P", "2a", 0, 0.3263, 0.3175], ["P", "2b", 0.5, 0.1964, 0.6926]], "relaxed_in": "r²SCAN", "starting_structure": "a calculated one from the Materials Project"}, "values": {"magnetic_order": "antiferromagnetic", "kind_of_order_is_decided_in_this_method": true, "net_moment_μB_per_formula_unit": 0.0, "site_moments_μB": {"Cr": [1.83, -1.83], "P2": [0.05, -0.05]}, "with_spin_orbit": {"sizes_of_spin_moments_μB": {"Cr": 1.84}}, "without_it_on_the_same_k_points": {"sizes_of_spin_moments_μB": {"Cr": 1.84}}, "list_of_orders": [{"order": "the ground state's order (spins opposed in none of the Cr–Cr pairs at 2.89 Å, all at 3.28 Å, all at 6.07 Å and all at 6.12 Å)", "energy_meV_per_magnetic_atom": -11.1}, {"order": "parallel spins", "energy_meV_per_magnetic_atom": 0}, {"order": "spins opposed in half of the Cr–Cr pairs at 2.89 Å, all at 3.28 Å, half at 6.07 Å and none at 6.12 Å", "energy_meV_per_magnetic_atom": 8.6}, {"order": "spins opposed in none of the Cr–Cr pairs at 2.89 Å, all at 3.28 Å, none at 6.07 Å and none at 6.12 Å", "energy_meV_per_magnetic_atom": 28}, {"order": "spins opposed in all of the Cr–Cr pairs at 2.89 Å, none at 3.28 Å, none at 6.07 Å and all at 6.12 Å", "energy_meV_per_magnetic_atom": 33}]}, "ground_state": {"method": "r²SCAN", "program": "dft", "energy_above_hull_meV_per_atom": 78}, "notes_on_the_results": {"notes": ["By their coarse meshes of k-points, the list's energies can be several meV off.", "The crystal lies 78 meV per atom above another structure of this formula, one from our own calculations in space group P6_3/mmc.", "Spins are parallel out to 2.88 Å, and opposed in all of the Cr–Cr pairs at 3.21 Å and in all at 4.31 Å. The spins form alternating (110) layers, 2.8 Å apart.", "This is the lowest state found from 13 collinear starts. The list's distances and energies, per Cr, are from rougher runs with fewer k-points, on the structure relaxed from parallel spins. With the two compared states relaxed and with the full k-points, this state lies 35 meV per Cr below parallel spins. The list leaves out further states, from +28 up.", "This order ends lower than in the list, after a relaxation that strains the crystal by up to 1.9% and shifts atoms by up to 0.05 Å."]}}